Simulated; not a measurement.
{"formula": "MnS", "space_group": "F-43m", "property": "the electronic and static permittivities, Born charges and optical vibrations at Γ", "method": {"name": "the dielectric response, starting from the crystal as relaxed in r²SCAN0", "program": "our DFT code", "run_in": "r²SCAN, with HSE06's ε∞", "as_run": ["A magnet's response isn't set up here in r²SCAN0, so the crystal was relaxed again in r²SCAN. Its cell is then 4.5% smaller, and its gap on the k-mesh is 2.08 eV."], "in_general": "Perturbation theory gives the electronic permittivity and, except in most magnets, the Born charges. Where it can't take the ground state's functional, another stands in. Harmonic vibrations give the ions' part. Against measurements, r²SCAN's electronic permittivity was typically 5% off (HSE06's 2%), at worst 31% high or 66% low, and the top frequency 3%. Across 120 crystals, r²SCAN's static permittivity was typically 4% off below 20, and 21% above. Our DFT code gives the electrons' response and force constants. A repeat uses VASP. Our own scripts take slopes where runs give only forces or Berry phases, impose symmetry and sum rules, find the modes, and apply Gonze and Lee's formulas."}, "caution": "Some of these results are doubtful; see the notes after them.", "values": {"electronic_permittivity": "5.07 (in HSE06, on the structure from r²SCAN)", "static_permittivity": 7.6, "refractive_index": "2.251 (in HSE06, on the structure from r²SCAN)", "birefringence": "0 (in HSE06, on the structure from r²SCAN)", "lowest_optical_vibration_at_Γ_in_cm⁻¹": "286 (in r²SCAN)", "highest_vibration_at_Γ_without_the_longitudinal_shift_in_cm⁻¹": "286 (in r²SCAN)", "highest_vibration_at_Γ_with_the_longitudinal_shift_in_cm⁻¹": 349}, "structure": {"cell": {"a": 5.626}, "sites": [["Mn", "4a", 0, 0, 0], ["S", "4c", 0.25, 0.25, 0.25]], "relaxed_in": "r²SCAN0", "starting_structure": "a measured one from the Crystallography Open Database"}, "notes_on_the_results": {"notes": ["A magnet's response isn't set up here in r²SCAN0, so the crystal was relaxed again in r²SCAN. Its cell is then 4.5% smaller, and its gap on the k-mesh is 2.08 eV.", "Our DFT code calculated the vibrations at Γ and the Born charges in r²SCAN, from the forces and the Berry phases with atoms moved, for the relaxed crystal, in its magnetic order and averaged over that order's domains. Perturbation theory here doesn't take that functional with spin, so the electronic permittivity is HSE06's, on the same structure. The field's k-mesh was a little too coarse. So the response is corrected by half of the change that PBEsol+U shows from that mesh to a converged one, since HSE06's electronic permittivity changed by about that share in our tests. Uncorrected, its mean is 5.01. In our tests HSE06's electronic permittivity was 5% below the measured one in MnO, and 7 to 25% below PBEsol+U's in four oxides.", "Electronic permittivity ε∞, with the ions held: 5.07. Well below the gap and above the vibrations, the mean gives a refractive index of 2.251.", "Born charges in e, as means over directions: Mn +1.90, S −1.90.", "Static permittivity, with the ions free and the cell held: 7.59. The ions' part comes from the vibration at 286 cm⁻¹, whose kinetic energy is 63% S and 37% Mn.", "Optical vibrations at Γ, without the longitudinal shift, in cm⁻¹: 286* (×3). Those marked * are infrared-active. With the field that a long polar wave brings, the highest frequency in any direction is 349 cm⁻¹.", "For comparison, the crystal was relaxed again and calculated wholly in PBEsol, with a U of 3.9 eV on Mn. Its volume there is 3.5% larger. That gives a mean electronic permittivity of 5.39 and a static one of 7.85, with the lowest vibration at 284 cm⁻¹."], "on_the_method": {"caveats": ["Our DFT code calculated the vibrations at Γ and the Born charges in r²SCAN, from the forces and the Berry phases with atoms moved, for the relaxed crystal, in its magnetic order and averaged over that order's domains. Perturbation theory here doesn't take that functional with spin, so the electronic permittivity is HSE06's, on the same structure. The field's k-mesh was a little too coarse. So the response is corrected by half of the change that PBEsol+U shows from that mesh to a converged one, since HSE06's electronic permittivity changed by about that share in our tests. Uncorrected, its mean is 5.01. In our tests HSE06's electronic permittivity was 5% below the measured one in MnO, and 7 to 25% below PBEsol+U's in four oxides."]}}, "run_times": {"this_calculation": ["Our DFT code, r²SCAN single point, 2 runs (8 atoms, spin-polarised): 20 s (75 k-points) and 22 s (245 k-points) on 4 vCPUs (AMD EPYC).", "Our DFT code, r²SCAN relaxation (8 atoms, 75 k-points, spin-polarised, 5 steps): 79 s on 4 vCPUs (AMD EPYC).", "Our DFT code, r²SCAN single point with band energies (8 atoms, 245 k-points, bands at 62 k-points, spin-polarised): 41 s on 16 vCPUs (Intel Xeon).", "Our DFT code, r²SCAN single point with band energies (8 atoms, 245 k-points, bands at 11 k-points, spin-polarised): 29 s on 4 vCPUs (AMD EPYC).", "Our DFT code, r²SCAN finite-difference Γ-point phonons with their ground state (8 atoms, 5×5×5 k-mesh, spin-polarised): 56 s on 16 vCPUs (AMD EPYC).", "Our DFT code, r²SCAN single point with Berry-phase polarisation, 2 runs (8 atoms, 6×6×6 k-mesh, spin-polarised): 46 to 77 s each on 4 vCPUs (AMD EPYC).", "Our DFT code, r²SCAN single point with Berry-phase polarisation, 3 runs (8 atoms, 6×6×6 k-mesh, spin-polarised): 32 to 39 s each on 16 vCPUs (AMD EPYC), summing to 1.8 min.", "Our DFT code, HSE06 single point (8 atoms, 32 k-points, spin-polarised): 27 s on 16 vCPUs (AMD EPYC).", "Our DFT code, HSE06 DFPT permittivity and Born charges with their ground state (8 atoms, 32 k-points, spin-polarised): 8.7 min on 16 vCPUs (AMD EPYC).", "Our DFT code, PBEsol+U single point, 3 runs (8 atoms, spin-polarised): from 5 s (75 k-points) to 16 s (245 k-points) on 4 vCPUs (AMD EPYC), summing to 36 s.", "Our DFT code, PBEsol+U single point with band energies, 4 runs (8 atoms, 245 k-points, spin-polarised): from 15 s (bands at 3 k-points) to 27 s (bands at 61 k-points) on 4 vCPUs (AMD EPYC), summing to 80 s.", "Our DFT code, PBEsol+U DFPT permittivity and Born charges with their ground state (8 atoms, 32 k-points, spin-polarised): 48 s on 4 vCPUs (AMD EPYC).", "Our DFT code, PBEsol+U DFPT permittivity and Born charges with their ground state (8 atoms, 5×5×5 k-mesh, 6×6×6 k-mesh for the field's response in a reduced basis, spin-polarised): 95 s on 16 vCPUs (AMD EPYC).", "Our DFT code, PBEsol+U relaxation (8 atoms, 75 k-points, spin-polarised, 5 steps): 22 s on 4 vCPUs (AMD EPYC).", "Our DFT code, PBEsol+U DFPT Γ-point phonons, permittivity and Born charges with their ground state (8 atoms, 75 k-points, 144-point k-mesh for the field's response in a reduced basis, spin-polarised): 8.6 min on 16 vCPUs (Intel Xeon).", "Together these used 6.6 vCPU-hours."]}}